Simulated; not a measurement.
{"formula": "Si2ON2", "space_group": "Cmc2_1", "property": "point defect", "of": {"defect": "Sn on Si's site"}, "method": {"name": "r²SCAN supercell at one k-point, searched from several starting structures in PBEsol, corrected for its size, and set against HSE06's band edges, with the energies of the states that are stable or nearly so from a larger supercell of 160 atoms", "program": "VASP 6.6.1, with our DFT code for the band edges and the permittivity, and pydefect 0.10.1 for the correction", "known_error": "This sort of defect wasn't checked systematically, but donors' levels deeper than 0.1 eV were 0.4 eV from measured ones on average, and anion vacancies' 0.6 eV, and localised holes were up to 0.8 eV too deep; formation energies were 0.5 eV off for Schottky and Frenkel pairs, nearly all in halides, and a like calculation of neutral oxygen vacancies was 0.8 eV off; those tests had no larger supercell."}, "notes": ["Charges from +2 to −4 were calculated, in a supercell of 80 atoms whose images lie 10.5 Å apart. There, at one mean-value k-point, away from Γ, VASP relaxed 44 defect structures with PBEsol, and then, with r²SCAN, the best at each charge that the defect held. A relaxation stops, often at its first step in the second functional, once it is predicted to gain under 4 meV more in the first or 8 meV in the second, and that gain is counted. One that runs out of steps may have up to 50 meV left. The size correction (after Kumagai and Oba) uses a static permittivity of 5.3 to 6.4 by axis.", "The remaining notes are on the crystal's structure and ground state.", "The gap in r²SCAN is typically 20 to 30% too narrow, by our tests."], "caution": "Some of these results are doubtful; see the notes after them.", "values": {"host_band_gap_eV": 6.61, "stable_charges": [1, 0, -2], "transition_levels": [{"charges": "+1/0", "above_valence_band_eV": 0.41, "below_conduction_band_eV": 6.2, "kind": "hole localised at the defect"}, {"charges": "0/-2", "above_valence_band_eV": 4.74, "below_conduction_band_eV": 1.87}], "formation_energy_with_fermi_level_at_valence_band_top_eV": {"+1": 2.63, "0": 3.05, "-1": 8.05, "-2": 12.52, "-3": 19.25, "-4": 25.93}, "formation_energy_with_fermi_level_in_mid_gap_eV": 3.05, "growth_for_these_energies": {"favours_the_defect": "most", "chemical_potentials_from_elements_at_0_K_eV": {"Sn": 0.0, "Si": -1.71}, "in_equilibrium_with": ["N₂ gas at 1000 K and 1 bar", "elemental Sn", "solid SiO₂ from the Materials Project"]}, "unpaired_electrons": {"+1": 1, "0": 0, "-2": 0}, "capture_of_a_carrier": {"charge_before": -2, "captures": "hole", "zero_phonon_line_eV": 4.47, "relaxation_energy_eV": 1.87, "mean_phonon_energy_meV": 47, "huang_rhys_factor": 39.9, "classical_barrier_to_nonradiative_capture_eV": 0.91, "emission_peak_if_radiative_eV": 2.6, "emission_width_at_300_K_eV": 0.82}}, "structure": {"cell": {"a": 8.885, "b": 5.501, "c": 4.856}, "sites": [["Si", "8b", 0.1768, 0.1506, 0], ["O", "4a", 0, 0.2108, 0.0513], ["N", "8b", 0.2183, 0.1241, 0.6552]], "relaxed_in": "r²SCAN", "starting_structure": "a measured one from the Crystallography Open Database"}, "ground_state": {"method": "r²SCAN", "program": "our DFT code", "energy_above_hull_meV_per_atom": 0, "magnetic_order": "none"}, "notes_on_the_results": {"notes": ["Aligned by the mean electrostatic potential, HSE06's valence-band top lies 0.71 eV below r²SCAN's, and its conduction-band bottom 0.27 eV above r²SCAN's, whose gap is 5.63 eV with the supercell's settings. Unless it is said below, a deep level stays put while those edges move, so its depth changes by that edge's shift.", "With r²SCAN, VASP also relaxed the states that are stable or nearly so in a larger supercell, of 160 atoms whose images lie 13.2 Å apart, and corrected them likewise. That changed their energies by −0.08 eV at +1 with the hole trapped, −0.07 eV at 0, −0.02 eV at −1, −0.02 eV at −2, +0.14 eV at −3 and +0.16 eV at −4. The results include those changes, while the structures, the relaxation that follows a capture and any other state's energy are the first cell's. Counting from the valence-band top, the first cell alone gave (+1/0) at 0.40 eV; (0/−2) at 4.71 eV; (−2/−3) at 6.57 eV.", "At the level (+1/0) the hole is localised on a single N (one with 3 Si neighbours). Its energy is taken from the orbital that it empties, in the distorted cell with that orbital filled, since r²SCAN would spread it out, and moves with the valence-band top from r²SCAN to HSE06. The level (0/−2) takes more than one electron at once (negative U), and there the charge −1 lies 0.27 eV higher.", "At a charge of 0, it has 1 O at 1.91 Å and 3 N at 1.98 Å, where Si had 1 O at 1.62 Å and 3 N at 1.72 Å. At a charge of −2, it has 3 N at 2.07 to 2.14 Å and 1 O at 2.31 Å, where Si had 1 O at 1.62 Å and 3 N at 1.72 Å, and lies 0.6 Å off the site, and one O atom has moved 1.5 Å away from the defect's site. At a charge of +1 the defect has the localised hole. 65% of its orbital is on one N, with 8% on one O nearby. The N's 3 bonds to Si, of 1.72 Å, lengthen by 0.07 Å.", "At a charge of −4 it or the atoms near it can rearrange, but the best such structure that was found misses being stable by 0.19 eV where it comes nearest: it has 2 N at 2.18 to 2.28 Å and 1 Si at 2.49 Å, where Si had 1 O at 1.62 Å and 3 N at 1.72 Å (of which 1 O is now 2.95 Å away and 1 N is now 3.11 Å away), and lies 1.5 Å off the site, and one O atom has moved 2.0 Å away from the defect's site.", "At a charge of −2 the defect can capture a hole from the valence-band top, which frees 4.47 eV. The atoms then move, by 5.8 amu^½ Å in mass-weighted distance, and give 1.87 eV to phonons, so the emission peaks at 2.60 eV. Of that relaxation, 0.16 eV is the correction for the cell's size, mostly for the ions' polarisation beyond it. The motion and its forces are only those within the cell. By the forces that set off that motion, the phonons' mean energy is 47 meV, and so the Huang–Rhys factor is 40. That makes the band 0.70 eV wide at half its height in the cold, and 0.82 eV at 300 K. The two states' parabolas cross 0.91 eV up, which is the classical barrier to capture without light. Any error in HSE06's gap passes into these energies. This capture is at the level (−1/−2), 4.47 eV above the valence-band top and 2.13 eV below the conduction-band bottom. That isn't among the levels above, since the state at a charge of −1 misses being stable by 0.27 eV where it comes nearest. In that state, with one unpaired electron and 69% of the atoms' spin on one Sn and one O, it has 1 O at 2.05 Å and 3 N at 2.06 to 2.11 Å, where Si had 1 O at 1.62 Å and 3 N at 1.72 Å, and lies 0.5 Å off the site, and one O atom has moved 0.9 Å away from the defect's site. Stiff modes rule the phonons' mean energy, so the Huang–Rhys factor is a lower bound. The hole is taken from its band's edge, though by this method it first traps itself in this crystal, by 0.26 eV, which would lower the zero-phonon line by as much. In our tests in GaN, this method's emission peaks were 0.15 to 0.9 eV too low.", "By this method a hole also traps itself in the perfect crystal, by 0.26 eV, so no more than the rest of its depth binds it to the defect.", "With the Fermi level at the valence-band top, the formation energy is 5.75 eV at a charge of +2. By these runs that charge is never stable, and in a larger cell the defect may not keep it.", "N₂ and O₂ are taken as no richer than at 1000 K and 1 bar, and all else is at 0 K. With the Fermi level less than 0.35 eV below the conduction-band bottom its energy is below zero, so it would form until it had pushed the Fermi level back. The supercell's shape and volume were held, and the strain around this Sn reaches its images, so the formation energies may be too high or too low.", "The size correction reaches 3.7 eV in the first supercell, so the energy at a charge of −3 and −4 is less sure. An electron that might trap itself beside it wasn't sought. Only the nearest neighbours are listed, so longer bonds may be left out. HSE06 often makes so wide a gap too narrow, by a few tenths of an eV or, in the widest, by over 2 eV, so levels may lie further from one edge or both than is given, and one just inside the true gap may be missed. The edges' error also passes into the formation energies of charged states, and of those with a shallow or localised carrier.", "This defect has settled charges or levels only in r²SCAN, so no other functional confirms them. The defect wasn't calculated in DD-RSH-CAM.", "Across a series of dopants on Si's site in this crystal, r²SCAN, HSE06 and DD-RSH-CAM mostly agree on the trend of the levels that all three give as values. Among 9 dopants, 36 pairs of those levels have the same charges and lie at least 5% of the gap apart in some functional, and all three put 34 of these pairs in the same order. That leaves out any level that one of them doesn't settle, on which they may agree less. On whether a dopant can turn positive, negative, both or neither anywhere in the gap, they agree for 6 of the 7 whose stable charges all three give."]}, "run_times": {"this_property": ["Our DFT code, r²SCAN single point (10 atoms, 72 k-points): 4 s on 4 vCPUs (AMD EPYC).", "Our DFT code, HSE06 single point with band energies (10 atoms, 60 k-points, bands at 2 k-points): 28 s on 16 vCPUs (AMD EPYC).", "Our DFT code, r²SCAN single point with band energies (10 atoms, 180 k-points, bands at 4 k-points): 5 s on 4 vCPUs (AMD EPYC).", "Our DFT code, r²SCAN DFPT Γ-point phonons, permittivity and Born charges with their ground state (10 atoms, 72 k-points, further k-points of its own for the field's response): 14 s on 16 vCPUs (AMD EPYC).", "pydefect, finite-size charge corrections, 57 runs: 1 to 3 s each on 4 vCPUs, summing to 1.9 min.", "Its runs, timed or not, include those on the perfect crystal, and any on an element, but not those behind its hull of competing phases."]}}